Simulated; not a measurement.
{"formula": "CsKHg2Sb2", "space_group": "P-3m1", "property": "Bader charges", "method": {"name": "r²SCAN+rVV10, with Bader's analysis of the density", "program": "our DFT code", "known_error": "In our tests on over 100 crystals, our DFT code's and VASP's mean charges of an element differed by 0.01 e in the median, and by about 0.3 e at most, in perchlorates, where our DFT code's match a calculation with all the electrons."}, "notes": ["A Bader charge is not an oxidation state: in a salt it's usually smaller, and in an alloy it also counts how the atoms share the space.", "Our own script averages the atoms' charges, and gives any maximum of the density on a bond between two like atoms of a non-metal or metalloid to those atoms.", "Electrons between the atoms, as in an electride, count as an atom's unless the density has a maximum there.", "The values leave out spin–orbit coupling.", "The remaining notes are on the crystal's structure and ground state.", "The ground state's two gaps alone don't show whether spin–orbit coupling has inverted the bands."], "caution": "The crystal's structure or ground state is in some doubt; see the notes after the results.", "values": {"mean_charges_e": {"Cs": 0.74, "K": 0.79, "Hg": -0.29, "Sb": -0.47}, "mean_basin_volumes_Å3": {"Cs": 41.0, "K": 22.1, "Hg": 34.4, "Sb": 42.7}}, "structure": {"cell": {"a": 4.838, "c": 10.718}, "sites": [["Cs", "1a", 0, 0, 0], ["K", "1b", 0, 0, 0.5], ["Hg", "2d", "1/3", "2/3", 0.2797], ["Sb", "2d", "1/3", "2/3", 0.734]], "relaxed_in": "r²SCAN+rVV10", "starting_structure": "a calculated one from the Open Quantum Materials Database"}, "ground_state": {"method": "r²SCAN+rVV10", "program": "our DFT code", "energy_above_hull_meV_per_atom": 0, "magnetic_order": "none"}, "repeats": [{"of": "Bader's analysis", "report": ["The program critic2 divided VASP's r²SCAN+rVV10 density of our DFT code's structure among the atoms by Bader's method.", "Bader charges, in e, as each element's mean: Cs +0.73, K +0.78, Hg −0.30 and Sb −0.45."]}], "notes_on_the_results": {"notes": ["The remaining notes are on the crystal's structure and ground state.", "The ground state's bands, in r²SCAN+rVV10, touch or overlap only slightly, and that functional can close a real gap."]}, "run_times": {"this_property": ["Our DFT code, r²SCAN+rVV10 single point with Bader charges (6 atoms, 500 k-points): 26 s on 4 vCPUs (Intel Xeon)."]}}